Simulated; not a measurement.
{"formula": "CuC3NH4I", "space_group": "P-1", "property": "effective masses", "method": {"name": "r²SCAN+rVV10 without spin–orbit coupling or phonons, as the bare bands' conductivity masses, averaged over each edge's carriers at 300 K", "program": "The DFT code and BoltzTraP2 26.3.1"}, "notes": ["A carrier's mass is the harmonic mean over directions.", "The distance to the next band is the least at one k-point, among the states within 0.1 eV of the edge.", "Spin–orbit coupling on its heavy atoms can change the masses markedly.", "Coordinates of k are in the reciprocal axes of the conventional cell.", "The remaining notes are on the crystal's structure and ground state.", "Another structure of this formula may hold other molecules, as an isomer does, and then isn't a form of the same compound.", "r²SCAN binds monovalent Cu in halides too weakly against divalent Cu and the metal, by 0.3 to 0.5 eV for each Cu atom in our tests against measurement. So it makes the real CuCl, CuBr and CuI unstable, and halides with less Cu too stable.", "r²SCAN+rVV10 puts Cu's and Ag's filled d levels too high, so such a compound's gap is typically 0.6 to 1.1 eV too narrow, and can close."], "caution": "Some of these results are doubtful; see the notes after them.", "structure": {"cell": {"a": 4.203, "b": 7.983, "c": 8.173, "alpha": 111.43, "beta": 102.87, "gamma": 93.07}, "sites": [["N", "2i", 0.1155, 0.1502, 0.1651], ["H", "2i", 0.1502, -0.0078, 0.7299], ["H", "2i", 0.2704, 0.4176, 0.032], ["H", "2i", 0.3819, 0.6454, 0.8532], ["H", "2i", 0.5076, 0.2731, 0.9037], ["Cu", "2i", 0.2769, 0.3588, 0.4039], ["C", "2i", 0.0817, 0.9958, 0.8513], ["C", "2i", 0.1998, 0.1461, 0.0137], ["C", "2i", 0.413, 0.3056, 0.0239], ["I", "2i", 0.1717, 0.6833, 0.407]], "relaxed_in": "r²SCAN+rVV10", "starting_structure": "a measured one from the Crystallography Open Database"}, "values": {"electron_mass_mₑ": 4.3, "electron_masses_by_direction_mₑ": {"at 24° from the normal to the bc plane": 2.5, "at 22° from c": 3.9, "normal to the ac plane": 22}, "electron_mass_within_layers_mₑ": 4.2, "electron_density_of_states_mass_mₑ": 6.0, "effective_density_of_conduction_states_at_300_K_per_cm3": 3.7e+20, "conduction_bottom_at": "zone-boundary point k = (0.5, 0, −0.5)", "distance_to_the_next_conduction_band_eV": 1.52, "hole_mass_mₑ": 3.7, "hole_masses_by_direction_mₑ": {"at 15° from a": 1.9, "at 13° from b": 4.1, "at 5° from the normal to the ab plane": 24}, "hole_mass_within_layers_mₑ": 3.1, "hole_density_of_states_mass_mₑ": 4.1, "effective_density_of_valence_states_at_300_K_per_cm3": 2.1e+20, "valence_top_at": "zone-boundary point k = (0, 0, 0.5)", "distance_to_the_next_valence_band_eV": 0.17}, "ground_state": {"method": "r²SCAN+rVV10", "program": "dft", "energy_above_hull_meV_per_atom": 189, "magnetic_order": "none"}, "notes_on_the_results": {"notes": ["The gap of these bands, 1.12 eV, is well under HSE06's with spin–orbit coupling, 1.92, so their edges may be other states than the real ones, or have other shapes.", "The remaining notes are on the crystal's structure and ground state.", "Its volume ends 6% smaller than in the measured structure from which it began. The calculation leaves out thermal and zero-point expansion.", "Another structure of this formula, a measured one (COD 7217320) in space group Pcca, lies 5 meV per atom below the crystal."], "on_the_method": {"known_error": "We have no test on bands as narrow as its electrons' and holes', whose masses depend strongly on the functional, and whose real carriers often hop as small polarons."}}, "run_times": {"this_property": ["r²SCAN+rVV10 single point with band energies, 6 runs (20 atoms, 48 k-points): from 9 s (bands at 138 k-points) to 28 s (bands at 320 k-points) on 16 vCPUs, summing to 92 s.", "BoltzTraP2, band interpolation and Boltzmann transport (20 atoms, 5 bands, 516 irreducible k-points): 8 s on 4 vCPUs (AMD EPYC).", "Together these used 25 vCPU-minutes."]}}